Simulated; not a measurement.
{"material": "amorphous Ti₀.₆Si₀.₄O₂ on monolayer MoSe₂", "family": "amorphous insulators on monolayer channels", "design": {"channel": "MoSe2", "host": "Ti", "guest": "Si", "share": 0.4, "nitrogen": 0}, "what": "one periodic stack of amorphous Ti₀.₆Si₀.₄O₂ and monolayer MoSe₂, with two interfaces", "formula": "Mo12Ti26H8O90Se24Si17", "method": "A stack is periodic, with one perfect trigonal prismatic sheet of 12 formula units between the two faces of a film of the insulator. The film was melted and quenched alone by the learned potential PET-MAD, with every mass set to 25 u, and four hydrogens on each face, which extra anions balance (two H₂O in an oxide). Restraints kept it within 21 Å, the anions apart, and each hydrogen on an anion near its face. That potential, with D3's dispersion, laid the sheet on the film and set the stack's height. Then r²SCAN+rVV10 relaxed its atoms for up to about eight steps at Γ, and r²SCAN at one other k-point lined up the sheet and the film's middle by the potentials at their atoms. The insulator's edges are medians over 6 cells of the glass alone, which PET-MAD quenched and r²SCAN relaxed. They are from PBE0 with 1/ε∞ of exact exchange, in one snapshot of PET-MAD's zero-point and 300 K vibrations. The sheet is cut from the 2H crystal, as r²SCAN+rVV10 relaxes that. Its edges are the free sheet's in HSE06, each moved as spin–orbit coupling moves r²SCAN's. The code is our DFT code, but for the crystal, the spin–orbit shifts and the glass's ε∞, which are VASP's.", "check_against_measurements": {"summary": "This method failed its check, against 20 barriers for holes by photoemission on MoS₂ and WS₂ of one or more layers. A change of insulator was 1.31 eV off (root mean square), where 0.5 was allowed and predicting no change gives 1.28. The values were 1.0 eV off, and the worst, one each of TiO₂ and ZnO, 2.5 eV. Three changes of channel on silica were 0.95 eV off, against 0.57. Six conduction edges by internal photoemission were from 0.4 eV too low to 1.4 eV too high. These figures are from before hydrogen was tethered to the anions in the melt. The channel's gap, which the barrier for electrons subtracts, is unchecked, as are the density, the permittivity and the bonds.", "properties": {}}, "caveats": ["The barriers rest on the dipoles of the film's faces, which the potential and the assumed amount of hydrogen set, and the standard errors leave that out. The potential feels no long-range field, and nothing keeps a film unpolarised. So a stack's barriers are for the film's middle, between faces whose own can differ by 2 eV. An insulator that is grown on a sheet may meet it quite differently, and its screening of the sheet's gap isn't included.", "A stack has a gap if r²SCAN gives it over 0.3 eV at its one k-point. The others are averaged in, and the mean is unsound if they are the majority.", "By our own rule, a cell is partly crystallised if its cations' strongest Bragg peak is over half a perfect crystal's. Glassy ones have 0.15 to 0.4 of it, and some lie between.", "The hybrid's gaps of these glasses can miss those of real films by about 2 eV either way. Silica's is 9.9 eV against a measured 8.9 (Afanas'ev and Stesmans, 2000).", "The quick quench leaves defects in some films, such as molecules of water, or silicon with under four anions."], "this_stack": {"electron_barrier_ev": 0.853, "hole_barrier_ev": 3.466, "r2scan_gap_at_one_k_point_ev": 1.097}, "mean_of_all_stacks": {"electron_barrier_ev": 0.652, "hole_barrier_ev": 3.668, "percent_with_a_gap": 93.75}, "partly_crystallised": false, "strongest_bragg_peak_of_the_cations": 0.333, "closest_pair_across_without_hydrogen": {"atoms": "Se–O", "angstrom": 3.1}, "hydrogens_on_no_anion": 0, "oxygens_with_two_or_more_hydrogens": 2, "silicons_with_under_four_anions": 0, "quench_ps": 14.7, "structure_from_learned_potential": {"lattice_angstrom": [[11.46, 0.0, 0.0], [-5.73, 9.924, 0.0], [0.0, 0.0, 26.313]], "sites_fractional": [["Mo", 0.1788, 0.6577, 0.054], ["Se", 0.8457, 0.3237, 0.9917], ["Se", 0.8463, 0.3254, 0.1175], ["Mo", 0.3462, 0.991, 0.0545], ["Se", 0.012, 0.6571, 0.9907], ["Se", 0.0119, 0.6577, 0.1165], ["Mo", 0.1782, 0.1572, 0.0549], ["Se", 0.8455, 0.8243, 0.9908], ["Se", 0.846, 0.8245, 0.1166], ["Mo", 0.3455, 0.4916, 0.0549], ["Se", 0.0134, 0.1588, 0.9915], ["Se", 0.0114, 0.1575, 0.1173], ["Mo", 0.5139, 0.8251, 0.0536], ["Se", 0.1792, 0.4908, 0.9917], ["Se", 0.1788, 0.4925, 0.1176], ["Mo", 0.5127, 0.3237, 0.0553], ["Se", 0.1802, 0.9923, 0.9913], ["Se", 0.1781, 0.9896, 0.1171], ["Mo", 0.6791, 0.6577, 0.0541], ["Se", 0.345, 0.3237, 0.9931], ["Se", 0.3451, 0.3245, 0.1179], ["Mo", 0.8461, 0.9914, 0.0539], ["Se", 0.5118, 0.6567, 0.9913], ["Se", 0.5133, 0.659, 0.117], ["Mo", 0.6802, 0.1574, 0.0551], ["Se", 0.346, 0.825, 0.9911], ["Se", 0.3474, 0.824, 0.1161], ["Mo", 0.8456, 0.4908, 0.0542], ["Se", 0.5143, 0.1573, 0.9931], ["Se", 0.5125, 0.1569, 0.118], ["Mo", 0.0121, 0.824, 0.0537], ["Se", 0.6775, 0.4894, 0.9919], ["Se", 0.6797, 0.492, 0.1174], ["Mo", 0.0126, 0.3247, 0.0547], ["Se", 0.6802, 0.9923, 0.9909], ["Se", 0.6795, 0.99, 0.1171], ["O", 0.1198, 0.6958, 0.3305], ["O", 0.2823, 0.6214, 0.6748], ["O", 0.828, 0.4591, 0.3329], ["O", 0.4204, 0.2007, 0.5662], ["O", 0.4922, 0.5517, 0.7128], ["O", 0.9327, 0.5178, 0.8404], ["Ti", 0.2394, 0.1508, 0.7782], ["Si", 0.2371, 0.954, 0.6837], ["O", 0.9773, 0.7481, 0.5244], ["O", 0.7879, 0.0451, 0.8002], ["Ti", 0.1121, 0.6949, 0.5266], ["O", 0.844, 0.4842, 0.4309], ["O", 0.46, 0.2389, 0.8948], ["O", 0.7978, 0.2379, 0.7113], ["Si", 0.9721, 0.0848, 0.5754], ["O", 0.2382, 0.5299, 0.4963], ["O", 0.4519, 0.4167, 0.4291], ["O", 0.1686, 0.9726, 0.7352], ["O", 0.157, 0.5364, 0.7643], ["O", 0.2799, 0.3297, 0.5085], ["O", 0.9423, 0.2744, 0.4457], ["O", 0.0317, 0.5983, 0.6909], ["O", 0.1841, 0.4729, 0.866], ["O", 0.0548, 0.4181, 0.3632], ["O", 0.0571, 0.5185, 0.2581], ["O", 0.3132, 0.0958, 0.6565], ["Ti", 0.5834, 0.759, 0.5054], ["O", 0.7421, 0.2541, 0.5044], ["Ti", 0.5684, 0.5592, 0.8396], ["Ti", 0.3888, 0.0613, 0.522], ["O", 0.561, 0.9362, 0.6557], ["O", 0.2845, 0.0899, 0.8258], ["O", 0.5632, 0.0341, 0.7491], ["O", 0.7703, 0.7765, 0.5033], ["O", 0.4916, 0.8175, 0.3586], ["O", 0.8447, 0.4714, 0.7448], ["O", 0.6206, 0.2866, 0.3921], ["Ti", 0.2363, 0.728, 0.278], ["O", 0.7924, 0.8372, 0.7617], ["O", 0.0282, 0.3711, 0.6689], ["O", 0.485, 0.106, 0.4639], ["Si", 0.4364, 0.22, 0.6264], ["Ti", 0.7282, 0.155, 0.7733], ["O", 0.3309, 0.8827, 0.697], ["Ti", 0.8227, 0.4337, 0.4974], ["O", 0.2525, 0.1032, 0.4754], ["Ti", 0.7651, 0.4517, 0.8124], ["O", 0.8454, 0.9722, 0.6085], ["Ti", 0.3491, 0.5992, 0.7324], ["O", 0.3974, 0.2876, 0.7466], ["O", 0.462, 0.0356, 0.3679], ["O", 0.9833, 0.5174, 0.5269], ["Si", 0.3964, 0.6554, 0.3514], ["O", 0.6042, 0.7966, 0.5817], ["O", 0.0819, 0.1872, 0.6171], ["O", 0.8193, 0.9958, 0.4414], ["O", 0.1608, 0.2806, 0.41], ["O", 0.9534, 0.3014, 0.787], ["O", 0.1924, 0.2788, 0.8193], ["Si", 0.2946, 0.6567, 0.4577], ["O", 0.6603, 0.032, 0.3167], ["Ti", 0.8077, 0.1404, 0.4859], ["O", 0.7414, 0.5253, 0.5246], ["O", 0.1885, 0.7091, 0.4643], ["Ti", 0.1641, 0.3556, 0.6402], ["Ti", 0.9889, 0.1637, 0.8124], ["O", 0.6693, 0.5582, 0.785], ["O", 0.0345, 0.0721, 0.7672], ["O", 0.19, 0.6828, 0.5862], ["Si", 0.8158, 0.685, 0.5361], ["O", 0.3141, 0.6287, 0.2987], ["Si", 0.5677, 0.1337, 0.4116], ["O", 0.1814, 0.7571, 0.215], ["Ti", 0.108, 0.5569, 0.8303], ["Si", 0.3174, 0.475, 0.5306], ["O", 0.48, 0.5769, 0.3512], ["O", 0.6966, 0.7782, 0.6716], ["O", 0.4672, 0.9913, 0.564], ["O", 0.9928, 0.887, 0.4375], ["O", 0.837, 0.4495, 0.6432], ["Ti", 0.9733, 0.8719, 0.757], ["O", 0.7404, 0.1572, 0.6001], ["Ti", 0.8169, 0.8433, 0.4274], ["Ti", 0.6922, 0.6615, 0.7181], ["O", 0.444, 0.7698, 0.4769], ["Ti", 0.0047, 0.5146, 0.3261], ["O", 0.937, 0.0456, 0.8648], ["O", 0.3876, 0.8953, 0.2849], ["O", 0.3955, 0.5395, 0.8018], ["O", 0.2078, 0.7308, 0.8452], ["O", 0.1321, 0.8368, 0.6477], ["O", 0.6682, 0.97, 0.5179], ["Ti", 0.1849, 0.7054, 0.6521], ["O", 0.2626, 0.458, 0.5887], ["O", 0.7861, 0.8712, 0.3614], ["Ti", 0.8107, 0.885, 0.8306], ["O", 0.2552, 0.378, 0.7024], ["O", 0.4283, 0.3512, 0.6457], ["O", 0.6856, 0.0963, 0.4168], ["Si", 0.2897, 0.4301, 0.8434], ["O", 0.931, 0.1635, 0.5358], ["O", 0.7085, 0.5389, 0.6829], ["Si", 0.0254, 0.2848, 0.3955], ["O", 0.4773, 0.5846, 0.5262], ["Ti", 0.2901, 0.2706, 0.4455], ["Si", 0.501, 0.9479, 0.3292], ["O", 0.2217, 0.9034, 0.5251], ["O", 0.4085, 0.4414, 0.8804], ["O", 0.7912, 0.7157, 0.5941], ["O", 0.9061, 0.7181, 0.7169], ["Ti", 0.7418, 0.268, 0.6473], ["O", 0.6508, 0.4582, 0.8674], ["O", 0.666, 0.7352, 0.8593], ["O", 0.6813, 0.5424, 0.38], ["Si", 0.7398, 0.4402, 0.3838], ["Ti", 0.9809, 0.4131, 0.7276], ["O", 0.6958, 0.2732, 0.8116], ["O", 0.4617, 0.776, 0.741], ["O", 0.9346, 0.1599, 0.3566], ["O", 0.2991, 0.6077, 0.4009], ["O", 0.2921, 0.1618, 0.3746], ["Ti", 0.7687, 0.0216, 0.3685], ["Ti", 0.6104, 0.9816, 0.5843], ["O", 0.6154, 0.6929, 0.4342], ["O", 0.9515, 0.8397, 0.8228], ["Si", 0.5542, 0.5554, 0.4], ["Si", 0.7345, 0.8129, 0.613], ["Si", 0.488, 0.9106, 0.7088], ["O", 0.5704, 0.2291, 0.65], ["Si", 0.404, 0.3882, 0.7024], ["Si", 0.8642, 0.5608, 0.6908], ["O", 0.0376, 0.0104, 0.5446], ["Ti", 0.0967, 0.9474, 0.4951], ["H", 0.2007, 0.1104, 0.3626], ["H", 0.3303, 0.1029, 0.3727], ["H", 0.0126, 0.5345, 0.23], ["H", 0.2288, 0.8495, 0.2041], ["H", 0.5778, 0.3618, 0.8803], ["H", 0.1991, 0.8105, 0.8421], ["H", 0.4074, 0.2826, 0.9014], ["H", 0.4085, 0.1748, 0.8671]]}, "structure_after_r2scan": {"lattice_angstrom": [[11.46, 0.0, 0.0], [-5.73, 9.924, 0.0], [0.0, 0.0, 26.313]], "sites_fractional": [["Mo", 0.1805, 0.6077, 0.0557], ["Se", 0.8478, 0.2741, 0.9925], ["Se", 0.8469, 0.2744, 0.119], ["Mo", 0.3476, 0.9409, 0.0556], ["Se", 0.0138, 0.6071, 0.9922], ["Se", 0.0128, 0.6065, 0.1186], ["Mo", 0.1795, 0.1076, 0.0563], ["Se", 0.8471, 0.774, 0.9923], ["Se", 0.8475, 0.7744, 0.1188], ["Mo", 0.3473, 0.442, 0.0567], ["Se", 0.0145, 0.1084, 0.9928], ["Se", 0.0128, 0.1073, 0.1194], ["Mo", 0.515, 0.7746, 0.0551], ["Se", 0.181, 0.4407, 0.9932], ["Se", 0.1802, 0.4419, 0.1196], ["Mo", 0.5134, 0.2737, 0.0564], ["Se", 0.1806, 0.9416, 0.9926], ["Se", 0.1802, 0.9409, 0.1184], ["Mo", 0.6807, 0.6076, 0.0558], ["Se", 0.3456, 0.2744, 0.9944], ["Se", 0.3468, 0.2744, 0.1196], ["Mo", 0.8475, 0.9412, 0.0555], ["Se", 0.5137, 0.6066, 0.9926], ["Se", 0.5152, 0.6092, 0.1191], ["Mo", 0.6807, 0.1074, 0.0557], ["Se", 0.3473, 0.7742, 0.9922], ["Se", 0.3492, 0.7741, 0.1182], ["Mo", 0.847, 0.4405, 0.0555], ["Se", 0.5142, 0.1078, 0.9929], ["Se", 0.514, 0.1068, 0.1192], ["Mo", 0.0136, 0.7737, 0.0555], ["Se", 0.6795, 0.4397, 0.9932], ["Se", 0.6809, 0.4411, 0.1191], ["Mo", 0.0141, 0.2744, 0.0562], ["Se", 0.6814, 0.9417, 0.992], ["Se", 0.6807, 0.9407, 0.1187], ["O", 0.123, 0.7085, 0.3298], ["O", 0.268, 0.6301, 0.6729], ["O", 0.8296, 0.4761, 0.3335], ["O", 0.417, 0.2122, 0.5655], ["O", 0.4892, 0.5639, 0.713], ["O", 0.943, 0.5329, 0.8399], ["Ti", 0.2337, 0.1622, 0.7778], ["Si", 0.2314, 0.9675, 0.683], ["O", 0.9764, 0.7607, 0.5244], ["O", 0.787, 0.0575, 0.8014], ["Ti", 0.11, 0.7066, 0.5246], ["O", 0.8509, 0.5022, 0.4321], ["O", 0.4603, 0.2442, 0.8918], ["O", 0.7898, 0.2457, 0.7126], ["Si", 0.9732, 0.0973, 0.5756], ["O", 0.2375, 0.5422, 0.4953], ["O", 0.455, 0.4359, 0.4299], ["O", 0.1673, 0.9868, 0.736], ["O", 0.1429, 0.5493, 0.7619], ["O", 0.281, 0.3431, 0.5084], ["O", 0.945, 0.2857, 0.4457], ["O", 0.0208, 0.6071, 0.6864], ["O", 0.1782, 0.4748, 0.8664], ["O", 0.0584, 0.434, 0.3638], ["O", 0.06, 0.5264, 0.2593], ["O", 0.2988, 0.1084, 0.6547], ["Ti", 0.5824, 0.7736, 0.5051], ["O", 0.7425, 0.2673, 0.504], ["Ti", 0.5992, 0.5729, 0.8491], ["Ti", 0.388, 0.0736, 0.5212], ["O", 0.5644, 0.9574, 0.6559], ["O", 0.2851, 0.0982, 0.8269], ["O", 0.558, 0.0467, 0.7501], ["O", 0.7699, 0.7904, 0.5034], ["O", 0.4905, 0.8336, 0.3597], ["O", 0.8413, 0.483, 0.745], ["O", 0.6258, 0.3054, 0.394], ["Ti", 0.24, 0.7413, 0.2772], ["O", 0.7896, 0.8504, 0.7626], ["O", 0.0189, 0.379, 0.6682], ["O", 0.4868, 0.1207, 0.4637], ["Si", 0.4282, 0.2289, 0.626], ["Ti", 0.7237, 0.1665, 0.775], ["O", 0.3295, 0.9008, 0.6946], ["Ti", 0.8222, 0.4475, 0.4983], ["O", 0.2511, 0.1166, 0.4733], ["Ti", 0.7724, 0.4683, 0.8153], ["O", 0.8475, 0.9849, 0.6094], ["Ti", 0.3436, 0.6124, 0.7307], ["O", 0.3855, 0.2961, 0.7453], ["O", 0.4671, 0.0556, 0.3671], ["O", 0.9822, 0.5288, 0.5285], ["Si", 0.4003, 0.6713, 0.3509], ["O", 0.6049, 0.8116, 0.5823], ["O", 0.083, 0.2017, 0.6171], ["O", 0.8206, 0.0095, 0.4413], ["O", 0.1637, 0.294, 0.409], ["O", 0.9503, 0.31, 0.7855], ["O", 0.1931, 0.2868, 0.8179], ["Si", 0.2941, 0.6689, 0.4565], ["O", 0.6617, 0.0456, 0.3163], ["Ti", 0.8089, 0.1543, 0.4859], ["O", 0.7393, 0.539, 0.5243], ["O", 0.1848, 0.7181, 0.462], ["Ti", 0.1581, 0.3712, 0.6388], ["Ti", 0.9855, 0.1768, 0.8119], ["O", 0.6678, 0.5651, 0.787], ["O", 0.0329, 0.0856, 0.7663], ["O", 0.1911, 0.7025, 0.5842], ["Si", 0.815, 0.6987, 0.5361], ["O", 0.3199, 0.6436, 0.2979], ["Si", 0.5714, 0.1508, 0.4117], ["O", 0.1822, 0.7613, 0.2142], ["Ti", 0.1156, 0.572, 0.8302], ["Si", 0.3175, 0.4888, 0.5301], ["O", 0.4878, 0.5961, 0.3506], ["O", 0.6964, 0.7904, 0.6725], ["O", 0.4634, 0.0013, 0.5633], ["O", 0.9909, 0.8967, 0.4371], ["O", 0.8202, 0.4492, 0.6445], ["Ti", 0.9679, 0.8826, 0.7562], ["O", 0.7385, 0.1708, 0.5988], ["Ti", 0.8164, 0.8569, 0.4268], ["Ti", 0.6876, 0.6732, 0.7198], ["O", 0.4416, 0.7835, 0.4772], ["Ti", 0.0061, 0.5284, 0.3256], ["O", 0.9402, 0.0611, 0.8649], ["O", 0.3889, 0.9102, 0.2849], ["O", 0.362, 0.5526, 0.7955], ["O", 0.2215, 0.748, 0.8418], ["O", 0.1231, 0.8492, 0.6484], ["O", 0.668, 0.983, 0.5176], ["Ti", 0.1779, 0.7183, 0.6502], ["O", 0.2613, 0.4739, 0.5879], ["O", 0.7849, 0.885, 0.3611], ["Ti", 0.8142, 0.8999, 0.8323], ["O", 0.2521, 0.3938, 0.7], ["O", 0.4291, 0.3651, 0.6452], ["O", 0.6875, 0.1105, 0.4168], ["Si", 0.2884, 0.4434, 0.8398], ["O", 0.9304, 0.1757, 0.5365], ["O", 0.7011, 0.5497, 0.6837], ["Si", 0.0281, 0.2994, 0.395], ["O", 0.4773, 0.5996, 0.5267], ["Ti", 0.2935, 0.2863, 0.445], ["Si", 0.5021, 0.9635, 0.3291], ["O", 0.2213, 0.9162, 0.5225], ["O", 0.418, 0.4588, 0.8715], ["O", 0.7905, 0.7284, 0.5944], ["O", 0.8995, 0.727, 0.7176], ["Ti", 0.7278, 0.2687, 0.6489], ["O", 0.6897, 0.4964, 0.8735], ["O", 0.681, 0.7552, 0.864], ["O", 0.6877, 0.5625, 0.383], ["Si", 0.7455, 0.4591, 0.3853], ["Ti", 0.9749, 0.425, 0.727], ["O", 0.6979, 0.2877, 0.814], ["O", 0.4578, 0.7898, 0.7378], ["O", 0.9369, 0.175, 0.356], ["O", 0.3028, 0.6189, 0.4004], ["O", 0.3114, 0.1919, 0.3722], ["Ti", 0.7709, 0.0375, 0.3679], ["Ti", 0.6091, 0.9954, 0.5839], ["O", 0.6142, 0.7106, 0.4348], ["O", 0.955, 0.8538, 0.8218], ["Si", 0.5574, 0.5732, 0.4005], ["Si", 0.7343, 0.826, 0.6136], ["Si", 0.4851, 0.927, 0.7079], ["O", 0.5547, 0.2261, 0.6515], ["Si", 0.3993, 0.4019, 0.701], ["Si", 0.8551, 0.5678, 0.6907], ["O", 0.0387, 0.0229, 0.5447], ["Ti", 0.0963, 0.9615, 0.4937], ["H", 0.2251, 0.1482, 0.3554], ["H", 0.3489, 0.1324, 0.3685], ["H", 0.0206, 0.5394, 0.2289], ["H", 0.2286, 0.8516, 0.2005], ["H", 0.5561, 0.3034, 0.8874], ["H", 0.2018, 0.8201, 0.8463], ["H", 0.4283, 0.3074, 0.8986], ["H", 0.3649, 0.1509, 0.8522]]}, "definitions": "The barrier for holes is the channel's valence edge less the insulator's, and that for electrons is the insulator's conduction edge less the channel's. By our own rule, the glass's valence edge passes over one filled level for every 20 anions, which in oxides usually puts it 0.2 to 0.7 eV under the highest, and with nitrogen can put it further. Its conduction edge passes over up to as many empty levels that are spread over fewer than ten atoms.", "run_times": ["r²SCAN and HSE06 on the channel in our DFT code, 2 runs (3 to 12 atoms): 10 to 58 s each on 16 vCPUs (AMD EPYC).", "melt, quench and vibrations of the glass with PET-MAD, 6 runs (105 atoms): 3,016 to 3,149 s each on 4 vCPUs (AMD EPYC).", "r²SCAN relaxation of the glass in our DFT code, 6 runs (105 atoms): 225 to 812 s each on 16 vCPUs (AMD EPYC, Intel Xeon).", "levels of the glass in our DFT code, once with HSE06 and twice with dielectric-dependent PBE0, 6 runs (105 atoms): 251 to 456 s each on 16 vCPUs (AMD EPYC, Intel Xeon).", "melt and quench of the film with PET-MAD, 16 runs (141 atoms): 1,020 to 3,281 s each on 4 vCPUs (AMD EPYC, Intel Xeon).", "relaxation of the sheet on the film with PET-MAD and D3, 16 runs (177 atoms): 425 to 999 s each on 4 vCPUs (AMD EPYC).", "r²SCAN+rVV10 relaxation of the stack in our DFT code, 16 runs (177 atoms): 89 to 363 s each on 16 vCPUs (AMD EPYC, Intel Xeon)."]}